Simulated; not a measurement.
{"formula": "CaCoOsO6", "space_group": "P312", "property": "effective masses", "method": {"name": "r²SCAN+U without spin–orbit coupling or phonons, as the bare bands' conductivity masses, averaged over each edge's carriers at 300 K", "program": "The DFT code and BoltzTraP2 26.3.1"}, "notes": ["A carrier's mass is the harmonic mean over directions.", "The distance to the next band is the least at one k-point, among the states within 0.1 eV of the edge.", "The masses are averaged over magnetic domains.", "Spin–orbit coupling on its heavy atoms can change the masses markedly.", "The moments are held in their order, which a real crystal may have lost at 300 K. Another order, even of nearly the same energy, can halve or double a heavy mass.", "These masses can depend strongly on the U, and with the same U two codes differed by a quarter in one of our tests. Real carriers in such a crystal may hop as small polarons, which are left out.", "The remaining notes are on the crystal's structure and ground state.", "The magnetic orders were compared without spin–orbit coupling, which is strong on Os, and can change which is lowest.", "r²SCAN+U can choose the wrong magnetic order, or give one to a crystal that really has none."], "caution": "Some of these results are doubtful; see the notes after them.", "values": {"electron_mass_mₑ": 7.7, "electron_masses_by_direction_mₑ": {"in the ab plane": 6.3, "along c": 14}, "electron_density_of_states_mass_mₑ": 11, "effective_density_of_conduction_states_at_300_K_per_cm3": 9.1e+20, "distance_to_the_next_conduction_band_of_its_spin_eV": 0.05, "hole_mass_mₑ": 9.8, "hole_masses_by_direction_mₑ": {"in the ab plane": 14, "along c": 6.2}, "hole_density_of_states_mass_mₑ": 8.8, "effective_density_of_valence_states_at_300_K_per_cm3": 6.6e+20, "distance_to_the_next_valence_band_of_its_spin_eV": 0.79}, "structure": {"cell": {"a": 5.011, "c": 4.973}, "sites": [["Ca", "1a", 0, 0, 0], ["Co", "1d", "1/3", "2/3", 0.5], ["Os", "1f", "2/3", "1/3", 0.5], ["O", "6l", -0.0002, 0.3776, 0.7084]], "relaxed_in": "r²SCAN+U (U = 2.3 eV on Co)", "starting_structure": "a calculated one from the Alexandria database"}, "ground_state": {"method": "r²SCAN+U", "program": "dft", "energy_above_hull_meV_per_atom": 30, "magnetic_order": "antiferromagnetic"}, "notes_on_the_results": {"notes": ["The gap of these bands, 0.40 eV, is well under HSE06's, 1.45, but HSE06 can overstate the gaps of such compounds, so either may be the nearer.", "The real crystal may be a metal, without these band edges.", "The magnetic cell is twice as large as the crystal's primitive cell. That folds the bands, so the next band can be the same one, brought from another wavevector.", "The remaining notes are on the crystal's structure and ground state.", "The crystal has moments on Os, which has no U, and in our tests on such compounds the gap in r²SCAN+U was typically a third of HSE06's."], "on_the_method": {"known_error": "We have no test on magnets or on bands as narrow as its electrons' and holes', whose masses depend strongly on the functional and the U, and whose real carriers often hop as small polarons."}}, "run_times": {"this_property": ["r²SCAN+U single point with band energies, 5 runs (18 atoms, 256 k-points, spin-polarised): from 12 s (bands at 1 k-point) to 54 s (bands at 320 k-points) on 16 vCPUs (AMD EPYC), summing to 2.9 min.", "BoltzTraP2, band interpolation and Boltzmann transport (18 atoms, 10 bands, 341 irreducible k-points): 6 s on 4 vCPUs (Intel Xeon).", "Together these used 47 vCPU-minutes."]}}